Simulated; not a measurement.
{"formula": "Cu4Zn4Al", "space_group": "I4/mmm", "property": "relaxed structure and formation energy", "method": {"name": "r²SCAN", "program": "dft", "known_error": "On alloys and other crystals with few anions or none in our tests, it missed measured formation enthalpies by 0.05 eV per atom and volumes by 1.5% on average. Its competing phases and elements may have used any of our builds. Put on one zero, their energies agreed within 0.13 meV per atom in nine of ten, but about one magnetic run in fifty ended in another state."}, "notes": ["A learned potential took the relaxation's first steps, and DFT finished it. No distortion of lower symmetry was looked for, except any that an order of spins or orbitals brings, so the crystal may be unstable against one.", "The hull is built from a list of measured and predicted phases of these elements, in the same method. Most of those were relaxed by a learned potential and then loosely by DFT, which in a few left the potential's cell as it was.", "In our tests the cohesive energies of 22 transition metals missed by 0.4 eV per atom on average, and a compound carries its elements' errors in proportion.", "The states at the Fermi level are averaged over about 0.1 eV.", "The formation energy is relative to fcc Cu, hcp Zn and fcc Al.", "Our list of phases has no other structure of this formula, so none was compared."], "structure": {"cell": {"a": 7.793, "c": 3.786}, "sites": [["Cu", "8i", 0.3345, 0, 0], ["Zn", "8h", 0.3297, 0.3297, 0], ["Al", "2a", 0, 0, 0]], "relaxed_in": "r²SCAN", "before_relaxation": {"source": "a calculated one from the Alexandria database", "space_group": "I4/mmm", "cell": {"a": 7.82, "c": 3.928}, "sites": [["Cu", "8i", 0.3343, 0, 0], ["Zn", "8h", 0.33, 0.33, 0], ["Al", "2a", 0, 0, 0]]}}, "values": {"formation_energy_eV_per_atom": -0.076, "energy_above_hull_meV_per_atom": 80, "cohesive_energy_eV_per_atom": 2.86, "band_gap_eV": 0.0, "states_at_fermi_level_per_eV_per_atom": 0.23, "unenhanced_sommerfeld_coefficient_mJ_per_K2_per_mol_of_atoms": 0.54, "density_g_per_cm3": 7.84, "volume_Å3_per_atom": 12.77, "magnetic_order": "none", "dimensions_of_bonding": 3, "is_polar": false, "nearest_neighbours_Å": {"Cu–Zn": 2.57, "Cu–Al": 2.61}, "neighbours": {"Cu": "6 Zn (2 at 2.57 and 4 at 2.64 Å), 5 Cu (1 at 2.58 and 4 at 2.63 Å) and 1 Al at 2.61 Å [cuboctahedron]", "Zn": "6 Cu (2 at 2.57 and 4 at 2.64 Å), 4 Zn (2 at 2.58 and 2 at 2.65 Å) and 2 Al at 2.67 Å [cuboctahedron]", "Al": "4 Cu at 2.61 Å and 8 Zn at 2.67 Å [cuboctahedron]"}, "shortest_distances_of_other_pairs_Å": {"Al–Al": 3.79}, "lowest_mixture_of_other_formulas": [{"formula": "Cu5Zn8", "space_group": "I-43m", "share_of_atoms": 0.722, "formation_energy_eV_per_atom": -0.126, "structure_is_from": "the Materials Project"}, {"formula": "Cu9Al4", "space_group": "P-43m", "share_of_atoms": 0.144, "formation_energy_eV_per_atom": -0.23, "structure_is_from": "the Materials Project"}, {"formula": "CuAl", "space_group": "C2/m", "share_of_atoms": 0.133, "formation_energy_eV_per_atom": -0.238, "structure_is_from": "the Materials Project"}], "energy_above_that_mixture_meV_per_atom": 80}, "notes_on_the_results": {"notes": ["No lower state came from starting with parallel spins."]}, "run_times": {"relaxation_and_ground_state": ["The learned potential PET-MAD, first guess at the structure, which DFT may not use (9 atoms): 11 s on 4 vCPUs (Intel Xeon).", "r²SCAN single point, 5 runs (9 atoms): from 8 s (81 k-points, spin-polarised) to 20 s (1,029 k-points) on 4 vCPUs (AMD EPYC), summing to 61 s.", "r²SCAN relaxation (9 atoms, 320 k-points, 5 steps): 15 s on 4 vCPUs (AMD EPYC).", "r²SCAN relaxation (9 atoms, 1,029 k-points, 5 steps): 12 s on 16 vCPUs (AMD EPYC).", "r²SCAN single point with band energies (9 atoms, 375 k-points, bands at 229 k-points): 11 s on 16 vCPUs (AMD EPYC).", "Together these used 12 vCPU-minutes."]}}